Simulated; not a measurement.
{"formula": "KAuThTe3", "space_group": "Cmcm", "property": "electric field gradients and quadrupole couplings", "method": {"name": "r²SCAN+rVV10", "program": "dft", "known_error": "These runs use's own PAW data, which differ from the ground state's."}, "notes": ["The gradients are for atoms at rest. Vzz is the tensor's principal value of largest size. A coupling is the size of eQVzz/h, for the isotope's tabulated quadrupole moment Q (Stone, IAEA, INDC(NDS)-0833, 2021). A site's number counts its element's sites in the structure's order.", "Spin–orbit coupling is left out, which can move the gradients at and beside Au, Th and Te. In our tests it moved some heavy elements' by next to nothing, and Bi's in Bi₂Se₃ by over half.", "We haven't compared a gradient at Th with measurement, so the known error doesn't cover it.", "The remaining notes are on the crystal's structure and ground state.", "The gap in r²SCAN+rVV10 is typically 20 to 30% too narrow, by our tests.", "With spin–orbit coupling a gap in r²SCAN+rVV10 is usually too narrow, so it needn't be nearer the real one than the gap without."], "caution": "Some of these results are doubtful; see the notes after them.", "structure": {"cell": {"a": 4.441, "b": 15.489, "c": 11.51}, "sites": [["K", "4c", 0, 0.2434, 0.25], ["Au", "4c", 0, 0.5321, 0.25], ["Th", "4a", 0, 0, 0], ["Te", "4c", 0, 0.9201, 0.25], ["Te", "8f", 0, 0.3625, 0.5561]], "relaxed_in": "r²SCAN+rVV10", "starting_structure": "a calculated one from the Alexandria database"}, "values": {"sites": {"K": {"Vzz_1e21_V_per_m2": -0.22, "asymmetry": 0.25, "isotope": "39K", "quadrupole_coupling_size_MHz": 0.318, "highest_NQR_line_MHz": 0.161}, "Au": {"Vzz_1e21_V_per_m2": -4.51, "asymmetry": 0.3, "Vzz_axis": "along c", "isotope": "197Au", "quadrupole_coupling_size_MHz": 59.7, "highest_NQR_line_MHz": 30.3}, "Th": {"Vzz_1e21_V_per_m2": 9.78, "asymmetry": 0.31, "isotope": "229Th", "quadrupole_coupling_size_MHz": 736, "highest_NQR_line_MHz": 217}, "Te1": {"Vzz_1e21_V_per_m2": -20.2, "asymmetry": 0.84}, "Te2": {"Vzz_1e21_V_per_m2": 28.7, "asymmetry": 0.04}}}, "ground_state": {"method": "r²SCAN+rVV10", "program": "dft", "energy_above_hull_meV_per_atom": 0, "magnetic_order": "none"}, "notes_on_the_results": {"notes": ["By Löwdin's projections in the DFT code, Au's d orbitals hold 9.75 electrons, and dxy + dx²−y² − (dxz + dyz)/2 − dz² is +0.04, with z along the axis of Vzz. These counts move charge from anions to cations, so they compare only between sites with like neighbours, and to about 0.03 electron. A positive imbalance makes Vzz more positive, but uneven p orbitals, which aren't counted, often outweigh it.", "The gradient at Au is less sure than the known error says. Those of linear gold(I) were 11 to 38% too small, and those of square-planar gold(III) up to 1.9 mm/s off, most of all where the measured one is near zero.", "Where the asymmetry is near 1, Vzz's sign and axis say little."]}, "run_times": {"this_property": ["r²SCAN+rVV10 single point with electric field gradients (12 atoms, 120 k-points): 46 s on 4 vCPUs (Intel Xeon).", "r²SCAN+rVV10 single point (12 atoms, 120 k-points): 60 s on 4 vCPUs (Intel Xeon).", "Together these used 7.1 vCPU-minutes."]}}